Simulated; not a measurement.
{"formula": "Rb2CrMoN4", "space_group": "R3", "property": "altermagnetism and spin splitting", "method": {"name": "r²SCAN", "program": "dft", "known_error": "Its classing of a given order agreed with a second analysis for all 137 antiferromagnets in our tests, so it is as sure as the calculated order and structure."}, "notes": ["The remaining notes are on the crystal's structure and ground state.", "One of its competing phases is an azide, and r²SCAN makes azides too stable beside N₂. So an azide can seem stable though the real one would release energy by giving off N₂.", "r²SCAN can choose the wrong magnetic order, or give one to a crystal that really has none."], "caution": "The crystal's structure or ground state is in some doubt; see the notes after the results.", "structure": {"cell": {"a": 5.817, "c": 14.485}, "sites": [["Rb", "3a", 0, 0, 0], ["Rb", "3a", 0, 0, 0.2559], ["Cr", "3a", 0, 0, 0.5021], ["Mo", "3a", 0, 0, 0.7541], ["N", "3a", 0, 0, 0.6262], ["N", "9b", 0.0056, 0.5754, 0.1286]], "relaxed_in": "r²SCAN", "starting_structure": "a calculated one from the Open Quantum Materials Database"}, "values": {"is_altermagnet": false, "largest_spin_moment_within_a_sphere_μB": 1.2}, "ground_state": {"method": "r²SCAN", "program": "dft", "energy_above_hull_meV_per_atom": 26, "magnetic_order": "antiferromagnetic"}, "notes_on_the_results": {"notes": ["In the calculated order, spins are parallel out to 5.82 Å, and opposed in all of the Cr–Cr pairs at 5.88 Å and in all at 8.27 Å. The real crystal's pattern can be another.", "It isn't an altermagnet, since a translation takes one spin's atoms to the other's, which makes the two spins' bands the same at every k-point. None of the orders that were searched is one.", "The remaining notes are on the crystal's structure and ground state.", "The crystal's relaxation began in space group I-4 with 8 atoms in the primitive cell, and didn't keep that symmetry.", "Calculated moments can open a gap as narrow as this crystal's in one that is really a metal, as r²SCAN's do in TaSe₂, though a real gap may also be wider."]}}